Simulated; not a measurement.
{"formula": "CsCe2CuS4", "space_group": "Cmcm", "property": "Bader charges", "method": {"name": "r²SCAN+rVV10, with Bader's analysis of the density", "program": "our DFT code", "known_error": "In our tests on over 100 crystals, our DFT code's and VASP's mean charges of an element differed by 0.01 e in the median, and by about 0.3 e at most, in perchlorates, where our DFT code's match a calculation with all the electrons."}, "notes": ["Sites are numbered by element in the order of the structure's list, and are given only where an element's atoms differ by 0.05 e or more.", "A Bader charge is not an oxidation state: in a salt it's usually smaller, and in an alloy it also counts how the atoms share the space.", "Our own script averages the atoms' charges, and gives any maximum of the density on a bond between two like atoms of a non-metal or metalloid to those atoms.", "The remaining notes are on the crystal's structure and ground state.", "r²SCAN leaves the 4f electron of trivalent Ce at the Fermi level, which can make an insulator a metal. A partly filled 4f shell has several states in r²SCAN, and a calculation can end in one that is up to 0.1 eV per atom above the lowest.", "Beside the open 4f shell of trivalent Ce, Eu or Yb, the gap in r²SCAN+rVV10 usually opens at the 4f levels, and was 4 to 8 times too narrow in our tests on five oxides.", "r²SCAN+rVV10 can choose the wrong magnetic order, or give one to a crystal that really has none."], "caution": "The crystal's structure or ground state is in some doubt; see the notes after the results.", "structure": {"cell": {"a": 4.126, "b": 14.438, "c": 14.072}, "sites": [["Cs", "4c", 0, 0.1024, 0.25], ["Ce", "8f", 0, 0.3656, 0.059], ["Cu", "4c", 0, 0.8308, 0.25], ["S", "4a", 0, 0, 0], ["S", "4c", 0, 0.4144, 0.25], ["S", "8f", 0, 0.2574, 0.6112]], "relaxed_in": "r²SCAN+rVV10", "starting_structure": "a calculated one, made by putting other elements into a structure from the Materials Project or the Crystallography Open Database and relaxing it with the learned potential PET-OMat"}, "values": {"mean_charges_e": {"Cs": 0.79, "Ce": 1.85, "Cu": 0.47, "S": -1.24}, "charges_of_unlike_sites_e": {"S1": -1.35, "S2": -1.16, "S3": -1.23}, "mean_basin_volumes_Å3": {"Cs": 34.3, "Ce": 20.6, "Cu": 14.0, "S": 30.0}}, "ground_state": {"method": "r²SCAN+rVV10", "program": "our DFT code", "energy_above_hull_meV_per_atom": 0, "magnetic_order": "ferrimagnetic", "kind_of_order_is_decided_in_this_method": false}, "notes_on_the_results": {"notes": ["The remaining notes are on the crystal's structure and ground state.", "The magnetic order is undecided, since the lowest states are too close to rank with confidence.", "The gap depends on the order: in r²SCAN+rVV10 and on the same k-points, another state, with opposed spins and no net moment, has a gap that is 0.10 eV wider."]}, "run_times": {"this_property": ["Our DFT code, r²SCAN+rVV10 single point with Bader charges (16 atoms, 96 k-points, spin-polarised): 7.9 min on 16 vCPUs (Intel Xeon)."]}}